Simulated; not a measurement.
{"formula": "Zr4MoC5", "space_group": "R-3m", "property": "relaxed structure and formation energy", "method": {"name": "r²SCAN", "program": "dft", "known_error": "On alloys and other crystals with few anions or none in our tests, it missed measured formation enthalpies by 0.05 eV per atom and volumes by 1.5% on average. Its competing phases and elements may have used one too. Put on one zero, their energies agreed within 0.13 meV per atom in nine of ten, but about one magnetic run in fifty ended in another state."}, "notes": ["A learned potential took the relaxation's first steps, and DFT finished it. No distortion of lower symmetry was looked for, except any that an order of spins or orbitals brings, so the crystal may be unstable against one.", "The hull is built from a list of measured and predicted phases of these elements, in the same method. Most of those were relaxed by a learned potential and then loosely by DFT, which in a few left the potential's cell as it was.", "In our tests the cohesive energies of 22 transition metals missed by 0.4 eV per atom on average, and a compound carries its elements' errors in proportion.", "The states at the Fermi level are averaged over about 0.1 eV.", "A label such as Zr1 counts that element's sites, in the structure's order.", "The formation energy is relative to ω-Zr (lower in r²SCAN than its usual form), bcc Mo and graphite.", "Our list of phases has no other structure of this formula, so none was compared.", "The relaxed crystal is itself among the listed phases, one from the Materials Project."], "structure": {"cell": {"a": 3.277, "c": 40.106}, "sites": [["Zr", "6c", 0, 0, 0.2008], ["Zr", "6c", 0, 0, 0.3974], ["Mo", "3a", 0, 0, 0], ["C", "3b", 0, 0, 0.5], ["C", "6c", 0, 0, 0.0981], ["C", "6c", 0, 0, 0.3036]], "relaxed_in": "r²SCAN", "before_relaxation": {"source": "a calculated one from the Materials Project", "space_group": "R-3m", "cell": {"a": 3.29, "c": 40.149}, "sites": [["Zr", "6c", 0, 0, 0.2008], ["Zr", "6c", 0, 0, 0.3975], ["Mo", "3a", 0, 0, 0], ["C", "3b", 0, 0, 0.5], ["C", "6c", 0, 0, 0.0982], ["C", "6c", 0, 0, 0.3038]]}}, "values": {"formation_energy_eV_per_atom": -0.784, "energy_above_hull_meV_per_atom": 53, "cohesive_energy_eV_per_atom": 7.43, "band_gap_eV": 0.0, "states_at_fermi_level_per_eV_per_atom": 0.24, "unenhanced_sommerfeld_coefficient_mJ_per_K2_per_mol_of_atoms": 0.56, "density_g_per_cm3": 6.96, "volume_Å3_per_atom": 12.43, "magnetic_order": "none", "dimensions_of_bonding": 3, "is_polar": false, "nearest_neighbours_Å": {"Mo–C": 2.24, "Zr–C": 2.33}, "neighbours": {"Zr1": "6 C at 2.34 Å and 12 Zr (6 at 3.28 and 6 at 3.33 Å) [ZrC₆ octahedron]", "Zr2": "6 C (3 at 2.33 and 3 at 2.34 Å), 3 Mo at 3.19 Å and 9 Zr (6 at 3.28 and 3 at 3.33 Å) [ZrC₆ octahedron]", "Mo": "6 C at 2.24 Å, 6 Zr at 3.19 Å and 6 Mo at 3.28 Å [MoC₆ octahedron, angles 86 to 94°]", "C1": "6 Zr at 2.34 Å", "C2": "6 Zr (3 at 2.33 and 3 at 2.34 Å)", "C3": "3 Mo at 2.24 Å and 3 Zr at 2.34 Å"}, "lowest_mixture_of_other_formulas": [{"formula": "ZrC", "space_group": "Fm-3m", "share_of_atoms": 0.6, "formation_energy_eV_per_atom": -1.003, "structure_is_from": "the Materials Project"}, {"formula": "ZrMoC2", "space_group": "P6_3/mmc", "share_of_atoms": 0.4, "formation_energy_eV_per_atom": -0.589, "structure_is_from": "our own calculations"}], "energy_above_that_mixture_meV_per_atom": 53}, "notes_on_the_results": {"notes": ["No lower state came from starting with parallel or opposed spins.", "Its electrons could fill whole bands, but these overlap the next by at least 1.03 eV."]}, "run_times": {"relaxation_and_ground_state": ["The learned potential PET-MAD, first guess at the structure, which DFT may not use (10 atoms): 11 s on 4 vCPUs (AMD EPYC).", "r²SCAN single point, 9 runs (10 atoms): from 6 s (100 k-points, spin-polarised) to 14 s (675 k-points) on 4 vCPUs (AMD EPYC), summing to 83 s.", "r²SCAN single point, 3 runs (20 atoms, spin-polarised, light settings): from 9 s (169 k-points) to 31 s (196 k-points) on 16 vCPUs (AMD EPYC), summing to 67 s.", "r²SCAN relaxation, 2 runs (10 atoms): 8 s (361 k-points, 5 steps) and 10 s (675 k-points, 4 steps) on 16 vCPUs (AMD EPYC).", "r²SCAN single point with band energies (10 atoms, 361 k-points, bands at 165 k-points): 8 s on 16 vCPUs (AMD EPYC).", "Together these used 31 vCPU-minutes."]}}